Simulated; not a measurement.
{"formula": "Ba4HfO6", "space_group": "R-3c", "property": "lattice thermal conductivity", "of": {"temperature_K": 300}, "method": {"name": "the phonons' Boltzmann equation with three-phonon, four-phonon and isotope scattering, and wave-like tunnelling between branches, on forces from r²SCAN", "program": "The DFT code, phono3py 4.13 and FourPhonon 1.3, with our own scripts for the force constants", "known_error": "In our test of r²SCAN near 300 K on 44 crystals that are bonded in three dimensions, it lay typically 13% above single crystals' measured values and 50% above polycrystals', and one in ten was off by a factor of 2."}, "notes": ["The crystal is taken as perfectly ordered, and any mixing of its elements on one kind of site, as in a solid solution, would usually lower the conductivity, and greatly if their masses differ widely.", "The conductivity is a mean over directions, for the perfect lattice as it is at 0 K, whether or not that survives to this temperature.", "The force constants were fitted to the forces in 64 randomly displaced supercells, with Born charges found by perturbation theory with r²SCAN.", "The strongest bonds set the cubic forces' share, which says little of a loosely held atom.", "The carriers' medians are weighted by the heat that each mode carries, and that of the free path needn't be the product of the other two. These medians follow whichever modes still carry the heat, so more scattering can raise them.", "Branches are counted from the lowest at each wavevector.", "The phonons' mesh has 375 wavevectors, and a listed mode's share of the heat is that of all its equivalent wavevectors together. The modes nearest Γ also stand for the longer waves that the mesh misses, so their shares, and those of the lowest frequencies, depend on the mesh.", "Tunnelling between branches is in the conductivity, and is left out of the shares of the heat and of the medians.", "The grains' walls are taken to scatter every phonon. The values by axis within one grain have the bulk crystal's tunnelling.", "An element's sites are numbered in the order in which the structure lists them.", "Wavevectors q are in the reciprocal axes of the conventional cell.", "The values leave out spin–orbit coupling.", "The remaining notes are on the crystal's structure and ground state.", "The gap in r²SCAN is typically 20 to 30% too narrow, by our tests."], "values": {"conductivity_W_per_m_K": 2.3, "conductivity_by_axis_W_per_m_K": {"a": 2.0, "b": 2.0, "c": 3.0}, "isotopically_pure_conductivity_W_per_m_K": 2.3, "conductivity_in_100_nm_grains_W_per_m_K": 1.9, "conductivity_by_axis_within_one_100_nm_grain_W_per_m_K": {"a": 1.6, "b": 1.6, "c": 2.5}, "frequency_below_which_heat_is_carried_in_100_nm_grains_cm-1": {"50%": 59, "90%": 222}, "percent_of_heat_by_the_lowest_three_branches_in_100_nm_grains": 44, "lattice_thermal_diffusivity_mm2_per_s": 1.2, "isochoric_heat_capacity_MJ_per_m3_K": 2.0, "heat_carriers": {"median_free_path_nm": 16, "median_speed_km_per_s": 2.1, "median_lifetime_ps": 7.2, "percent_of_heat_capacity_that_carries_half_the_heat": 1.1}, "frequency_below_which_heat_is_carried_cm-1": {"50%": 45, "90%": 187}, "percent_of_heat_by_frequency_cm-1": {"0 to 50": 53, "50 to 100": 22, "100 to 150": 11, "150 to 200": 5, "200 to 250": 2, "250 to 300": 2, "over 300": 5}, "percent_of_heat_by_branch": {"1": 15, "2": 24, "3": 17, "4": 1, "5": 5, "6": 1, "7 to 66": 37}, "modes_that_carry_the_most_heat": [{"branch": 3, "at": "q = (1/5, 0, 0)", "equivalent_wavevectors": 6, "frequency_cm-1": 32, "speed_km_per_s": 4.2, "lifetime_ps": 22, "percent_of_heat": 6.4}, {"branch": 2, "at": "q = (1/5, 0, 0)", "equivalent_wavevectors": 6, "frequency_cm-1": 17, "speed_km_per_s": 2.2, "lifetime_ps": 52, "percent_of_heat": 4.3}, {"branch": 3, "at": "q = (0, 0, 1/5)", "equivalent_wavevectors": 2, "frequency_cm-1": 27, "speed_km_per_s": 5.0, "lifetime_ps": 36, "percent_of_heat": 3.5}, {"branch": 2, "at": "q = (1/5, 0, 1/5)", "equivalent_wavevectors": 6, "frequency_cm-1": 25, "speed_km_per_s": 2.6, "lifetime_ps": 35, "percent_of_heat": 3.3}, {"branch": 2, "at": "q = (0, 1/5, 1/5)", "equivalent_wavevectors": 6, "frequency_cm-1": 25, "speed_km_per_s": 2.5, "lifetime_ps": 38, "percent_of_heat": 3.2}, {"branch": 3, "at": "q = (1/5, 0, 1/5)", "equivalent_wavevectors": 6, "frequency_cm-1": 39, "speed_km_per_s": 4.0, "lifetime_ps": 11, "percent_of_heat": 2.5}, {"branch": 3, "at": "q = (0, 1/5, 1/5)", "equivalent_wavevectors": 6, "frequency_cm-1": 39, "speed_km_per_s": 4.0, "lifetime_ps": 10, "percent_of_heat": 2.3}, {"branch": 1, "at": "q = (1/5, 0, 0)", "equivalent_wavevectors": 6, "frequency_cm-1": 17, "speed_km_per_s": 2.2, "lifetime_ps": 28, "percent_of_heat": 2.3}], "heat_capacity_weighted_anharmonic_linewidth_percent_of_frequency": 3.1, "cubic_forces_at_classical_thermal_displacements_percent_of_harmonic": 17, "four_phonon_percent_of_heat_carrying_phonons_scattering": 8, "tunnelling_percent_of_conductivity": 16}, "structure": {"cell": {"a": 10.391, "c": 12.909}, "sites": [["Ba", "6a", 0, 0, 0.25], ["Ba", "18e", 0.3612, 0, 0.25], ["Hf", "6b", 0, 0, 0], ["O", "36f", 0.0229, 0.1762, 0.4043]], "relaxed_in": "r²SCAN", "starting_structure": "a calculated one from the Alexandria database"}, "ground_state": {"method": "r²SCAN", "program": "dft", "energy_above_hull_meV_per_atom": 58, "magnetic_order": "none"}, "notes_on_the_results": {"notes": ["The conductivity would be 8% higher without four-phonon scattering, and unchanged in the relaxation-time approximation.", "Our own correction for the longest sound waves, which phono3py's mesh samples poorly, gives 11% of the conductivity.", "Tunnelling isn't calculated again for the mean values without four-phonon scattering, with one isotope of each element and in grains, but is held at 0.38 W/(m K).", "By the fitted force constants, the lowest optical mode at Γ is 48 cm⁻¹, moving the atoms mostly perpendicular to c, with 91% of its kinetic energy on Ba (69% on Ba1 and 21% on Ba2); and the lowest mode of the waves that double the cell, at q = (1/2, 0, 1/2), is 40 cm⁻¹, moving the atoms mostly perpendicular to c, with 85% of its kinetic energy on Ba (48% on Ba2 and 37% on Ba1). Under 40 cm⁻¹ the fit can be off by tens of cm⁻¹, and can hide a weak instability.", "A separate calculation of its harmonic spectrum, by frozen waves, found no imaginary mode at its own wavevectors."]}, "run_times": {"this_property": ["Drawing of randomly displaced supercells: 2 s on 4 vCPUs (AMD EPYC).", "r²SCAN single point, 68 runs: from 11 s (66 atoms, 4 k-points) to 32 s (110 atoms, 4 k-points) on 16 vCPUs (AMD EPYC), summing to 22 min.", "r²SCAN DFPT permittivity and Born charges with their ground state (22 atoms, 3×3×3 k-mesh, further k-points of its own for the field's response): 22 s on 16 vCPUs (AMD EPYC).", "phono3py and FourPhonon, phonon Boltzmann transport with three-phonon scattering and randomly sampled four-phonon processes, after a fit of force constants to given forces (22 atoms, 375 three-phonon q-points): 5.6 min on 16 vCPUs (Intel Xeon).", "Together these used 7.6 vCPU-hours."]}}